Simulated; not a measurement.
{"formula": "Cs2YbBrCl3", "space_group": "I4mm", "property": "refractive index and optical absorption", "method": {"name": "r²SCAN with spin–orbit coupling, by independent particles, with the shift that would give HSE06's gap without the coupling, and without excitons, local fields or phonons", "program": "dft", "known_error": "We have no test on compounds of ytterbium, and in our tests on 54 other crystals with direct gaps over 1.2 eV, it missed the refractive index measured below the gap by 3% on average."}, "notes": ["Each transition is smeared by 0.1 eV, which limits how well an onset is placed.", "HSE06 puts ytterbium's filled 4f levels too high, so a gap that starts from them is too narrow, and far too narrow with the coupling.", "The remaining notes are on the crystal's structure and ground state.", "r²SCAN binds trivalent Yb too weakly, by about 0.6 eV for each Yb atom beyond its usual error, and divalent YbCl₂ by 0.4, in our tests against measurement.", "r²SCAN puts ytterbium's filled 4f states too high, so the real gap may be much wider than r²SCAN's.", "With spin–orbit coupling a gap in r²SCAN+rVV10 is usually too narrow, so it needn't be nearer the real one than the gap without."], "caution": "Some of these results are doubtful; see the notes after them.", "structure": {"cell": {"a": 5.339, "c": 17.509}, "sites": [["Cs", "2a", 0, 0, 0], ["Cs", "2a", 0, 0, 0.2816], ["Yb", "2a", 0, 0, 0.6343], ["Br", "2a", 0, 0, 0.7998], ["Cl", "2a", 0, 0, 0.4804], ["Cl", "4b", 0, 0.5, 0.1381]], "relaxed_in": "r²SCAN+rVV10", "starting_structure": "a calculated one from the Open Quantum Materials Database"}, "values": {"refractive_index_at_long_wavelengths": 1.67, "electronic_permittivity": 2.8, "refractive_index_at_589_nm": 1.73, "refractive_index_at_589_nm_by_polarisation": {"across c": 1.74, "along c": 1.7}, "birefringence_at_long_wavelengths": 0.02, "birefringence_at_589_nm": 0.044, "abbe_number": null, "onset_of_direct_absorption_at_1_per_μm_eV": 2.64, "onset_above_band_gap_eV": 0.27, "onset_of_direct_absorption_at_10_per_μm_eV": 3.51, "direct_absorption_at_589_nm_per_μm": 0, "efficiency_of_an_ideal_solar_cell_0.5_μm_thick_by_direct_absorption_percent": 9.9}, "ground_state": {"method": "r²SCAN+rVV10", "program": "dft", "energy_above_hull_meV_per_atom": 10, "magnetic_order": "none"}, "notes_on_the_results": {"notes": ["The shift to HSE06's gap, of 1.99 eV, is probably set by d or f levels. It would then be false for the other transitions, and this spectrum far from the real one.", "Every transition is moved up by 1.99 eV, which without the coupling would make the least direct gap 2.89 eV, as in HSE06. The coupling narrows r²SCAN's least direct gap by 0.52 eV, to 0.38 eV, which the shift makes 2.37 eV. It narrows r²SCAN's band gap by 0.52 eV, and the same change turns the 2.89 eV in HSE06 into 2.37 eV.", "Some polarisation reaches 1 per μm at 2.62 eV, and at 3.08 eV all of them do, a spread of 0.46 eV. By axis, it is first reached at 2.62 eV across c and 3.08 eV along c.", "Up to 9 eV, the mean ε₂, smoothed by 0.1 eV, has peaks of 0.96 at 3.6 eV and 0.51 at 4.9 eV.", "The mean index rises by 0.0827 from 656 to 486 nm, for an Abbe number of 8.8, which doesn't count, since the crystal absorbs at or near those wavelengths.", "Sunlight (AM1.5G) offers 8.0 mA/cm² above the band gap of 2.37 eV, of which a film 500 nm thick on a mirror, with no reflection at its front, absorbs 5.2. With only the radiative loss of a perfect absorber with that gap, a film's efficiency would be 9.9%. That is as uncertain as the absorption near the edge.", "Without the coupling, by the same functional and shift, absorption would reach 1 per μm at 3.20 eV, which is 0.31 eV above its band gap of 2.89 eV; the spread between polarisations would be 0.41 eV; the index at 589 nm would be 1.69; the Abbe number would be 21.2; a film's efficiency would be 3.1%.", "The shift exceeds the unshifted direct gap with the coupling, so the strength of the absorption near the edge is uncertain. r²SCAN misplaces the f levels of Yb, so the transitions from or to them are unreliable.", "HSE06's own gap with the coupling is 2.26 eV, where this spectrum takes 2.37."]}, "run_times": {"this_property": ["r²SCAN single point, 2 runs (7 atoms): 8 s (36 k-points) and 12 s (147 k-points) on 4 vCPUs (Intel Xeon).", "r²SCAN single point with band energies, 2 runs (7 atoms, 100 k-points): 17 s (bands at 3 k-points) and 28 s (bands at 60 k-points) on 4 vCPUs (Intel Xeon).", "HSE06 single point with band energies (7 atoms, 75 k-points, bands at 4 k-points): 88 s on 16 vCPUs (Intel Xeon).", "r²SCAN+SOC single point with band energies (7 atoms, 75 k-points, with a search for the band edges over many further k-points): 12 s on 16 vCPUs (Intel Xeon).", "r²SCAN+SOC single point with independent-particle optics (7 atoms, 147 k-points, 9,408-point k-mesh for the optics, 96 empty bands): 36 min on 32 vCPUs (Intel Xeon).", "r²SCAN single point with independent-particle optics (7 atoms, 147 k-points, 9,408-point k-mesh for the optics, 83 bands): 2.3 min on 16 vCPUs (Intel Xeon).", "r²SCAN single point with independent-particle optics (7 atoms, 147 k-points, 83 bands, k·p interpolation between the k-points): 75 s on 4 vCPUs (Intel Xeon).", "Together these used 20 vCPU-hours."]}}